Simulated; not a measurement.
{"formula": "Gd2MoO6", "space_group": "C2/c", "property": "core-level binding energy in X-ray photoemission", "of": {"line": "Mo 3d5/2"}, "method": {"name": "HSE06 without the valence electrons' spin–orbit coupling, with a core electron taken out of one atom in a supercell of 72 atoms, and the valence electrons relaxed (ΔSCF)", "program": "dft", "known_error": "In our tests without moments, this calculation in HSE06 put 15 measured lines of elements past Ti too low by 0.4 to 2.8 eV, so only differences between one element's crystals should be set against measurements."}, "notes": ["The spins were started in the crystal's antiferromagnetic order.", "Counted from the valence band's top, an energy tells as much of that top as of the atom's charge, and a spectrum that is counted from the Fermi level would lie higher.", "The energies are the calculation's own, with no measured line to set their scale. In the supercell, the DFT code's search for a lower state of the electrons was off. Satellites, vibrations and surfaces are left out.", "The remaining notes are on the crystal's structure and ground state.", "The gap in r²SCAN is typically 20 to 30% too narrow, by our tests.", "r²SCAN can choose the wrong magnetic order, or give one to a crystal that really has none."], "caution": "The crystal's structure or ground state is in some doubt; see the notes after the results.", "values": {"binding_energy_from_the_valence_band_top_eV": 229.58, "counted_from": "the valence band's top"}, "structure": {"cell": {"a": 16.542, "b": 11.184, "c": 5.421, "beta": 108.26}, "sites": [["Gd", "4e", 0, 0.1096, 0.25], ["Gd", "4e", 0, 0.6349, 0.25], ["Gd", "8f", 0.1689, 0.1166, 0.881], ["Mo", "8f", 0.1544, 0.3588, 0.4396], ["O", "8f", 0.073, 0.2367, 0.5862], ["O", "8f", 0.0808, 0.4668, 0.4848], ["O", "8f", 0.092, 0.0175, 0.0796], ["O", "8f", 0.1063, 0.2795, 0.1385], ["O", "8f", 0.2276, 0.2971, 0.736], ["O", "8f", 0.2337, 0.4469, 0.3619]], "relaxed_in": "r²SCAN", "starting_structure": "a calculated one from the Materials Project"}, "ground_state": {"method": "r²SCAN", "program": "dft", "energy_above_hull_meV_per_atom": 0, "magnetic_order": "antiferromagnetic", "kind_of_order_is_decided_in_this_method": false}, "notes_on_the_results": {"notes": ["The same calculation in plain r²SCAN gives 231.25 eV. Part of that difference is the core's own, and alike in all of the element's crystals.", "The hole leaves the supercell charged. The DFT code adds 0.42 eV for its periodic images, with the electrons' permittivity of 4.8 to 5.2 that it gives in PBEsol+U.", "The remaining notes are on the crystal's structure and ground state.", "The magnetic order is undecided, since the lowest states are too close to rank with confidence."]}, "run_times": {"this_property": ["HSE06 single point (36 atoms, 12 k-points, spin-polarised): 1.8 min on 16 vCPUs (AMD EPYC).", "PBEsol+U DFPT permittivity and Born charges with their ground state (36 atoms, 45 k-points, further k-points of its own for the field's response, spin-polarised): 3.6 min on 16 vCPUs (AMD EPYC).", "pydefect, image-charge correction: 2 s on 4 vCPUs (AMD EPYC).", "HSE06 ΔSCF core-level binding energy from a ground state and a core-hole run (72 atoms, 6 k-points, spin-polarised): 38 min on 32 vCPUs (AMD EPYC).", "r²SCAN single point (36 atoms, 12 k-points, spin-polarised): 34 s on 4 vCPUs (AMD EPYC).", "r²SCAN ΔSCF core-level binding energy from a ground state and a core-hole run (72 atoms, 6 k-points, spin-polarised): 3.8 min on 16 vCPUs (AMD EPYC).", "Together these used 23 vCPU-hours."]}}